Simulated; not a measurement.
{"formula": "Cd2PaNpO8", "space_group": "Cmmm", "property": "refractive index and optical absorption", "method": {"name": "r²SCAN by independent particles, moved to HSE06's gap, without excitons, local fields, phonons or spin–orbit coupling", "program": "dft", "known_error": "In our tests on 54 crystals with direct gaps over 1.2 eV, it missed the refractive index measured below the gap by 3% on average, while Abbe numbers were about a quarter too high, and absorption near the edge was often only half the measured."}, "notes": ["The onsets share the error of HSE06's gap. In our three tests on gaps that end in an empty f level, HSE06 without spin–orbit coupling lay 0 to 1.1 eV above the measured optical gap.", "Coordinates of k are in the reciprocal axes of the conventional cell.", "The remaining notes are on the crystal's structure and ground state.", "Few compounds of Pa have been made, so a missing competing phase is likelier than usual.", "Where empty 5f levels set the gap, that in r²SCAN can be far narrower than a hybrid functional's, and we haven't tested it against measurement.", "With spin–orbit coupling a gap in r²SCAN is usually too narrow, so it needn't be nearer the real one than the gap without."], "caution": "Some of these results are doubtful; see the notes after them.", "structure": {"cell": {"a": 6.897, "b": 7.076, "c": 7.082}, "sites": [["Cd", "4k", 0, 0, 0.2485], ["Pa", "2b", 0.5, 0, 0], ["Np", "2c", 0.5, 0, 0.5], ["O", "4g", 0.2083, 0, 0], ["O", "4h", 0.2219, 0, 0.5], ["O", "8n", 0, 0.3199, 0.2693]], "relaxed_in": "r²SCAN", "starting_structure": "a calculated one from the Alexandria database"}, "values": {"refractive_index_at_long_wavelengths": 2.16, "electronic_permittivity": 4.67, "refractive_index_at_589_nm": 2.25, "refractive_index_at_589_nm_by_polarisation": {"along a": 2.28, "along b": 2.09, "along c": 2.37}, "birefringence_at_long_wavelengths": 0.247, "birefringence_at_589_nm": 0.284, "abbe_number": null, "onset_of_direct_absorption_at_1_per_μm_eV": 3.25, "onset_above_band_gap_eV": 0.7, "onset_of_direct_absorption_at_10_per_μm_eV": 3.8, "direct_absorption_at_589_nm_per_μm": 0, "efficiency_of_an_ideal_solar_cell_0.5_μm_thick_by_direct_absorption_percent": 4.3}, "ground_state": {"method": "r²SCAN", "program": "dft", "energy_above_hull_meV_per_atom": 56, "magnetic_order": "none"}, "notes_on_the_results": {"notes": ["Every transition is moved up by 1.58 eV, which makes the least direct gap 2.57 eV, as in HSE06. The band gap in HSE06 is 2.55 eV, and without phonons nothing is absorbed between the two.", "The transition across r²SCAN's least direct gap, at the zone-boundary point k = (0, 1, 0), is forbidden or nearly so: its Kane energy 2|p|²/m is under 0.01 eV. No transition at that point up to 3.0 eV higher has a mean Kane energy of 1 eV.", "Direct absorption that is under 1 per μm, but can still matter in a thick piece, begins at the least direct gap of 2.57 eV.", "Some polarisation reaches 1 per μm at 2.68 eV, but from 2.93 to 3.21 eV none does, and only at 3.34 eV do they all. By axis, it is first reached at 3.33 eV along a, 3.22 eV along b and 2.68 eV along c. In between, the strongest absorption falls back to 0.12 per μm, at 2.98 eV.", "Up to 10 eV, the mean ε₂, smoothed by 0.1 eV, has 6 peaks, of which the lowest in energy and the most prominent are 3.9 at 4.1 eV, 3.1 at 5.5 eV, 5.0 at 7.6 eV and 4.8 at 8.7 eV.", "The mean index rises by 0.0853 from 656 to 486 nm, for an Abbe number of 14.7, which doesn't count, since the crystal absorbs at or near those wavelengths.", "Sunlight (AM1.5G) offers 5.6 mA/cm² above the band gap of 2.55 eV, of which a film 500 nm thick on a mirror, with no reflection at its front, absorbs 2.1. With only the radiative loss of a perfect absorber with that gap, a film's efficiency would be 4.3%. That is as uncertain as the absorption near the edge.", "The shift exceeds the gap that it corrects, so the strength of the absorption near the edge is uncertain. With an empty 5f shell, the real absorption can begin far under HSE06's gap. UO₃'s begins about 1 eV under it (Wei et al., Chem. Sci. 16, 6744, 2025), and uranyl salts absorb from 2.5 eV (Skrodzki et al., Sci. Rep. 8, 11629, 2018), though our HSE06 gives UO₂F₂ a gap of 5.0 eV. If p, d or f levels of Pa and Np form a band edge, spin–orbit coupling mixes them, which can brighten a weak or forbidden transition, though not one that parity forbids, and can shrink the spread between polarisations. r²SCAN misplaces the f levels of Pa and Np, so the transitions from or to them are unreliable.", "Spin–orbit coupling, which is left out, narrows the least direct gap by 0.27 eV, and may move the onsets by as much.", "A weaker band lies below the main absorption, and the onset at 1 per μm may be either's."]}, "run_times": {"this_property": ["HSE06 single point with band energies (12 atoms, 108 k-points, bands at 4 k-points): 2.8 min on 16 vCPUs (Intel Xeon).", "r²SCAN single point with independent-particle optics, 2 runs (12 atoms, 192 k-points): 39 s (1 k-point for the optics, 41 empty bands) and 20 min (62 empty bands, k·p interpolation between the k-points) on 4 vCPUs (Intel Xeon).", "Together these used 2.1 vCPU-hours."]}}